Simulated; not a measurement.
{"formula": "Sr2ZnO3", "space_group": "Pnma", "property": "point defect", "of": {"defect": "interstitial H"}, "method": {"name": "r²SCAN supercell at one k-point, searched from several starting structures in PBEsol, corrected for its size, and set against HSE06's band edges", "program": "VASP 6.6.1, with our DFT code for the band edges and the permittivity, and pydefect 0.10.1 for the correction", "known_error": "Hydrogen's levels were 0.07 eV from measured ones on average in eight semiconductors, though in wide gaps it came out deep where a shallow state is also seen; formation energies were 0.5 eV off for Schottky and Frenkel pairs, nearly all in halides, and a like calculation of neutral oxygen vacancies was 0.8 eV off."}, "notes": ["Charges from +1 to −1 were calculated, in a supercell of 96 atoms whose images lie 10.0 Å apart. There, at one mean-value k-point, away from Γ, VASP relaxed eleven defect structures with PBEsol, and then, with r²SCAN, the best at each charge that the defect held. A relaxation stops, often at its first step in the second functional, once it is predicted to gain under 4 meV more in the first or 8 meV in the second, and that gain is counted. One that runs out of steps may have up to 50 meV left. The size correction (after Kumagai and Oba) uses a static permittivity of 12.6 to 13.7 by axis.", "Only its likeliest places were calculated, so a lower one may have been missed. Only the nearest neighbours are listed, so longer bonds may be left out. HSE06 often makes so wide a gap too narrow, by a few tenths of an eV or, in the widest, by over 2 eV, so levels may lie further from one edge or both than is given, and one just inside the true gap may be missed. The edges' error also passes into the formation energies of charged states, and of those with a shallow or localised carrier.", "The remaining notes are on the crystal's structure and ground state.", "The gap in r²SCAN is typically 20 to 30% too narrow, by our tests."], "values": {"host_band_gap_eV": 4.3, "stable_charges": [1, -1], "transition_levels": [{"charges": "+1/-1", "above_valence_band_eV": 3.37, "below_conduction_band_eV": 0.93}], "formation_energy_with_fermi_level_at_valence_band_top_eV": {"+1": -1.49, "-1": 5.25}, "formation_energy_with_fermi_level_in_mid_gap_eV": 0.66, "growth_for_these_energies": {"favours_the_defect": "most", "chemical_potentials_from_elements_at_0_K_eV": {"H": -0.71}, "in_equilibrium_with": ["H₂ gas at 1000 K and 1 bar"]}}, "structure": {"cell": {"a": 7.222, "b": 3.485, "c": 13.917}, "sites": [["Sr", "4c", 0.0912, 0.25, 0.2175], ["Sr", "4c", 0.2196, 0.25, 0.9514], ["Zn", "4c", 0.1121, 0.25, 0.6248], ["O", "4c", 0.0197, 0.25, 0.4], ["O", "4c", 0.1655, 0.25, 0.7667], ["O", "4c", 0.363, 0.25, 0.5711]], "relaxed_in": "r²SCAN", "starting_structure": "a guess, made by putting other elements into another crystal's structure, and relaxing or resizing it with learned potentials"}, "ground_state": {"method": "r²SCAN", "program": "our DFT code", "energy_above_hull_meV_per_atom": 6, "magnetic_order": "none"}, "notes_on_the_results": {"notes": ["Aligned by the mean electrostatic potential, HSE06's valence-band top lies 0.79 eV below r²SCAN's, and its conduction-band bottom 0.22 eV above r²SCAN's, whose gap is 3.29 eV with the supercell's settings. Unless it is said below, a deep level stays put while those edges move, so its depth changes by that edge's shift.", "The level (+1/−1) takes more than one electron at once (negative U), and there the charge 0 lies 0.19 eV higher with its electron self-trapped (and its self-interaction taken out).", "At a charge of +1, it has 1 O at 0.97 Å. At a charge of −1, it has 4 Sr at 2.10 to 2.56 Å and 2 O at 2.49 Å.", "The following capture's numbers are only for information, and aren't settled, since one of its two states is never stable. At a charge of 0 the defect can capture a hole from the valence-band top, which frees 3.56 eV. The atoms then move, by 3.7 amu^½ Å in mass-weighted distance, and give 1.79 eV to phonons, so the emission peaks at 1.77 eV. Of that relaxation, 0.30 eV is the correction for the cell's size, mostly for the ions' polarisation beyond it. The motion and its forces are only those within the cell. By the forces that set off that motion, the phonons' mean energy is 96 meV, and so the Huang–Rhys factor is 19. That makes the band 0.97 eV wide at half its height in the cold, and 1.00 eV at 300 K. The two states' parabolas cross 0.44 eV up, which is the classical barrier to capture without light. Any error in HSE06's gap passes into these energies. This capture is at the level (+1/0), 3.56 eV above the valence-band top and 0.73 eV below the conduction-band bottom. That isn't among the levels above, since the state at a charge of 0 misses being stable by 0.19 eV where it comes nearest. In that state the electron traps itself. 31% of its orbital is on one Zn, with 44% in all on four O nearby. The Zn's 4 bonds to O, of 1.93 to 2.17 Å, lengthen by between 0.02 and 0.66 Å. The Zn moves 0.18 Å relative to those neighbours. Farther out, one H at 2.53 Å moves most, by 1.00 Å.", "With the Fermi level at the valence-band top, the formation energy is 2.08 eV at a charge of 0. By these runs that charge is never stable.", "H₂ is taken as no richer than at 1000 K and 1 bar, and all else is at 0 K. Steam and hydrogen's other gaseous compounds are counted only as solids at 0 K, so in a crystal that hydrogen reduces easily the true formation energy is higher. With the Fermi level less than 1.49 eV above the valence-band top its energy is below zero, so it would form until it had pushed the Fermi level back."]}, "run_times": {"this_property": ["Our DFT code, r²SCAN single point (24 atoms, 30 k-points): 18 s on 4 vCPUs (AMD EPYC).", "Our DFT code, HSE06 single point (24 atoms, 24 k-points): 64 s on 16 vCPUs (AMD EPYC).", "Our DFT code, r²SCAN single point with band energies (24 atoms, 72 k-points, bands at 4 k-points): 26 s on 4 vCPUs (AMD EPYC).", "Our DFT code, r²SCAN DFPT Γ-point phonons, permittivity and Born charges with their ground state (24 atoms, 30 k-points, further k-points of its own for the field's response): 78 s on 16 vCPUs (AMD EPYC).", "pydefect, finite-size charge corrections, 17 runs: 2 to 7 s each on 4 vCPUs, summing to 56 s.", "Its runs, timed or not, include those on the perfect crystal, and any on an element, but not those behind its hull of competing phases."]}}